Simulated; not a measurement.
{"formula": "La2CoSn2", "space_group": "C2/m", "property": "magnetic ground state among collinear orders", "method": {"name": "r²SCAN", "program": "dft", "known_error": "On metals of V to Ni other than oxides and halides in our tests, it told rightly whether a magnet has a net moment or is an antiferromagnet in 82 of 96, made strong magnets' net moments 14% too large on average, and gave moments to 13 of 22 that have no magnetic order. Its competing phases and elements may have used any of our builds. Put on one zero, their energies agreed within 0.13 meV per atom in nine of ten, but about one magnetic run in fifty ended in another state."}, "notes": ["The moments are spins alone, and a site's is that within a sphere whose radius is about 0.4 of its atom's shortest bond.", "A label such as La1 counts that element's sites, in the structure's order.", "The values with spin–orbit coupling rest on a further run, with no atom moved and the spins started along c. All the others leave it out.", "r²SCAN puts the magnetic metals Cr, Fe and Co too low in energy beside many of their compounds, so one that has been made can seem unstable, most of all where that element is among its competing phases.", "Plain r²SCAN's moments in the antiferromagnetic metals that we tested were about right where the measured ones are large, but 1 to 2 μB too high where those are about 2 μB or less. Plain r²SCAN also gives moments, small or large, to many metals that have no magnetic order."], "caution": "Some of these results are doubtful; see the notes after them.", "values": {"magnetic_order": "antiferromagnetic", "kind_of_order_is_decided_in_this_method": true, "net_moment_μB_per_formula_unit": 0.0, "site_moments_μB": {"La1": [0.12, -0.12], "La2": [0.14, -0.14], "Co": [1.73, -1.73]}, "with_spin_orbit": {"sizes_of_spin_moments_μB": {"Co": 1.73}}, "without_it_on_the_same_k_points": {"sizes_of_spin_moments_μB": {"Co": 1.73}}, "list_of_orders": [{"order": "the ground state's order (spins opposed in none of the Co–Co pairs at 4.44 Å, none at 5.52 Å and all at 6.89 Å)", "energy_meV_per_magnetic_atom": -11.3}, {"order": "spins opposed in all of the Co–Co pairs at 4.44 Å, none at 5.52 Å and all at 6.89 Å", "energy_meV_per_magnetic_atom": -1.1}, {"order": "parallel spins", "energy_meV_per_magnetic_atom": 0}, {"order": "spins opposed in all of the Co–Co pairs at 4.44 Å, all at 5.52 Å and none at 6.89 Å", "energy_meV_per_magnetic_atom": 2.0}]}, "structure": {"cell": {"a": 11.621, "b": 4.671, "c": 11.555, "beta": 118.76}, "sites": [["La", "4i", -0.0226, 0, 0.158], ["La", "4i", 0.1946, 0, 0.6101], ["Co", "4i", 0.2626, 0, 0.1763], ["Sn", "4i", 0.349, 0, 0.9333], ["Sn", "4i", 0.4937, 0, 0.6239]], "relaxed_in": "r²SCAN", "starting_structure": "a calculated one from the Alexandria database"}, "ground_state": {"method": "r²SCAN", "program": "dft", "energy_above_hull_meV_per_atom": 123}, "notes_on_the_results": {"notes": ["By their coarse meshes of k-points, the list's energies can be several meV off.", "Spins are parallel out to 6.26 Å, and opposed in all of the Co–Co pairs at 6.83 Å and in none at 7.19 Å. The spins form (001) layers 3.6 to 6.6 Å apart, two up and two down.", "This is the lowest state found from 13 collinear starts. The list's distances and energies, per Co, are from rougher runs with fewer k-points, on the structure relaxed from parallel spins. With the two compared states relaxed and with the full k-points, this state lies 12.5 meV per Co below parallel spins. The list leaves out further states, from +2.4 up."]}}